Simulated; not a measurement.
{"formula": "Fe2RhCu", "space_group": "I4/mmm", "property": "band gap", "method": {"name": "HSE06, without phonons or spin–orbit coupling", "program": "dft", "known_error": "In our tests HSE06 closed several narrow gaps, of up to 0.3 eV, and an optical one of 0.75 eV. A zero can also be false where the real crystal has a lower symmetry."}, "notes": ["The remaining notes are on the crystal's structure and ground state.", "r²SCAN puts the magnetic metals Cr, Fe and Co too low in energy beside many of their compounds, so one that has been made can seem unstable, most of all where that element is among its competing phases.", "r²SCAN can give a metal moments that are too large, or that the real one lacks, and can choose the wrong order."], "caution": "The crystal's structure or ground state is in some doubt; see the notes after the results.", "structure": {"cell": {"a": 3.7, "c": 7.32}, "sites": [["Fe", "4d", 0, 0.5, 0.25], ["Rh", "2a", 0, 0, 0], ["Cu", "2b", 0, 0, 0.5]], "relaxed_in": "r²SCAN", "starting_structure": "a calculated one from the Alexandria database"}, "values": {"band_gap_eV": 0.0}, "ground_state": {"method": "r²SCAN", "program": "dft", "energy_above_hull_meV_per_atom": 105, "band_gap_eV": 0.0, "magnetic_order": "ferromagnetic"}, "notes_on_the_results": {"notes": ["Neither spin has a gap at the Fermi level in HSE06.", "The remaining notes are on the crystal's structure and ground state.", "The ground state leaves out spin–orbit coupling, which is strong on Rh, and can change or remove the moments, and with them the order and any gap."]}, "run_times": {"this_property": ["HSE06 single point with band energies (4 atoms, 432 k-points, bands at 11 k-points, spin-polarised): 21 s on 16 vCPUs (AMD EPYC).", "HSE06 single point (4 atoms, 432 k-points, spin-polarised): 16 s on 16 vCPUs (AMD EPYC).", "Together these used 9.9 vCPU-minutes."]}}